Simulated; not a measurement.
{"formula": "Ca2Ru3O8", "space_group": "C2/m", "property": "refractive index and optical absorption", "method": {"name": "r²SCAN by independent particles, moved to HSE06's gap, without excitons, local fields, phonons or spin–orbit coupling", "program": "dft", "known_error": "We have no test on magnets, and in our tests on 54 other crystals with direct gaps over 1.2 eV, it missed the refractive index measured below the gap by 3% on average."}, "notes": ["The onsets share the error of HSE06's gap. In our one test on a magnet of a 4d or 5d metal HSE06's gap was about 2 eV wider than the measured one, and in 44 magnetic insulators of 3d metals it missed by 0.7 eV on average.", "The remaining notes are on the crystal's structure and ground state.", "r²SCAN can choose the wrong magnetic order, or give one to a crystal that really has none."], "caution": "Some of these results are doubtful; see the notes after them.", "values": {"refractive_index_at_long_wavelengths": 2.53, "electronic_permittivity": 6.46, "refractive_index_at_589_nm": 3.9, "refractive_index_at_589_nm_by_polarisation": {"perpendicular to the bc plane": 2.25, "along b": 3.51, "along c": 5.94}, "birefringence_at_long_wavelengths": 0.607, "birefringence_at_589_nm": 3.691, "abbe_number": null, "onset_of_direct_absorption_at_1_per_μm_eV": 1.86, "onset_above_band_gap_eV": 0.09, "onset_of_direct_absorption_at_10_per_μm_eV": 2.06, "direct_absorption_at_589_nm_per_μm": 18, "efficiency_of_an_ideal_solar_cell_0.5_μm_thick_by_direct_absorption_percent": 24.3}, "structure": {"cell": {"a": 11.111, "b": 6.292, "c": 5.068, "beta": 110.22}, "sites": [["Ca", "4i", 0.2776, 0, 0.8402], ["Ru", "2a", 0, 0, 0], ["Ru", "4h", 0, 0.258, 0.5], ["O", "4i", 0.0982, 0, 0.4168], ["O", "4i", 0.4013, 0, 0.5588], ["O", "8j", 0.1086, 0.2183, 0.9]], "relaxed_in": "r²SCAN", "starting_structure": "a calculated one from the Open Quantum Materials Database"}, "ground_state": {"method": "r²SCAN", "program": "dft", "energy_above_hull_meV_per_atom": 35, "magnetic_order": "antiferromagnetic"}, "notes_on_the_results": {"notes": ["Every transition is moved up by 1.44 eV, which makes the least direct gap 1.84 eV, as in HSE06. The band gap in HSE06 is 1.77 eV, and without phonons nothing is absorbed between the two.", "The transition across r²SCAN's least direct gap is forbidden or nearly so: its Kane energy 2|p|²/m is under 0.01 eV. No transition at that point up to 3.0 eV higher has a mean Kane energy of 1 eV.", "The polarisations' onsets lie close together: their spread, from where one reaches 1 per μm to where all do, is 0.08 eV.", "Up to 9 eV, the mean ε₂, smoothed, has 5 peaks, of which the lowest in energy and the most prominent are 9.5 at 2.2 eV, 2.7 at 3.5 eV, 5.3 at 5.1 eV and 7.7 at 8.0 eV.", "Light of 589 nm lies above the direct gap, so the index there is the real part of a complex one, which we haven't tested and which can change fast with the wavelength. The mean index doesn't rise from 656 nm to 486, where it is 3.28 and 2.07, so it has no Abbe number.", "The mean indices, the absorption, its onsets and the efficiency are from n and k averaged over the three principal polarisations, whose permittivities are the eigenvalues of the complex tensor. The electronic permittivity is the mean of those eigenvalues in the static limit, and so needn't be the mean index squared. At 589 nm the three polarisations have indices of 2.25, 3.51 and 5.94, and coefficients 4πk/λ of 1.5, 14 and 37 per μm. Where the polarisations differ much, a real film or powder can be far from their mean, depending on its grains' size and orientation.", "Sunlight (AM1.5G) offers 20.6 mA/cm² above the band gap of 1.77 eV, of which a film 500 nm thick on a mirror, with no reflection at its front, absorbs 18.0 by direct transitions. With only the radiative loss of a perfect absorber with that gap, a film's efficiency would be 24.3%. That is as uncertain as the absorption near the edge.", "The shift exceeds the gap that it corrects, so the strength of the absorption near the edge is uncertain. Where that absorption is strong, the index is uncertain too, even at long wavelengths. In a magnet one shift for all transitions is crude, and those within an ion's own shell, which colour many such crystals, are missing.", "HSE06 can hold up moments and open a false gap in a compound of a 4d or 5d metal that is really a metal, as many ruthenates and molybdates are.", "The remaining notes are on the crystal's structure and ground state.", "The crystal's relaxation began in space group P1 with 13 atoms in the primitive cell, and ended within 0.03 Å of the higher symmetry of space group C2/m.", "Without a U, the gap in r²SCAN of a compound with moments on an open d shell can be several times too narrow.", "The ground state leaves out spin–orbit coupling, which is strong on Ru, and can change or remove the moments, and with them the order and any gap."]}, "run_times": {"this_property": ["HSE06 single point with band energies (26 atoms, 24 k-points, bands at 5 k-points, spin-polarised): 5.2 min on 16 vCPUs (AMD EPYC).", "r²SCAN single point with independent-particle optics, 2 runs (26 atoms, 140 k-points, spin-polarised): 39 s (1 k-point for the optics, 80 empty bands) and 45 min (124 empty bands) on 16 vCPUs (AMD EPYC).", "Together these used 14 vCPU-hours."]}}